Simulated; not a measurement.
{"formula": "Sc5Se4", "space_group": "I4/m", "property": "electric field gradients and quadrupole couplings", "method": {"name": "r²SCAN", "program": "dft", "known_error": "In our tests on 74 crystals, none a known magnet or with a U, 83 quadrupole couplings lay typically 10% from the measured ones, but small ones can be far off, and in four salts with nearly degenerate d orbitals Fe's Mössbauer splittings were mostly 1.6 to 3 times too large."}, "notes": ["The gradients are for atoms at rest. Vzz is the tensor's principal value of largest size. A coupling is the size of eQVzz/h, for the isotope's tabulated quadrupole moment Q (Stone, IAEA, INDC(NDS)-0833, 2021). A site's number counts its element's sites in the structure's order.", "The gradients are those of the magnetic state, whose order, uneven filling of the orbitals or slight distortion can give a site a gradient or an asymmetry that the structure's symmetry forbids. Where it makes a site's atoms differ, the largest is given. An NQR line leaves out the hyperfine field of that order, which would split it."], "caution": "Some of these results are doubtful; see the notes after them.", "structure": {"cell": {"a": 10.538, "c": 3.765}, "sites": [["Sc", "2a", 0, 0, 0], ["Sc", "8h", 0.2894, 0.3875, 0], ["Se", "8h", 0.0769, 0.2489, 0]], "relaxed_in": "r²SCAN", "starting_structure": "a calculated one from the Alexandria database"}, "values": {"sites": {"Sc1": {"Vzz_1e21_V_per_m2": -3.69, "asymmetry": 0.0, "Vzz_axis": "along c", "isotope": "45Sc", "quadrupole_coupling_size_MHz": 19.7, "highest_NQR_line_MHz": 4.21}, "Sc2": {"Vzz_1e21_V_per_m2": -2.64, "asymmetry": 0.35, "Vzz_axis": "at right angles to c", "isotope": "45Sc", "quadrupole_coupling_size_MHz": 14.0, "highest_NQR_line_MHz": 2.97}, "Se": {"Vzz_1e21_V_per_m2": 1.86, "asymmetry": 0.68}}}, "ground_state": {"method": "r²SCAN", "program": "dft", "energy_above_hull_meV_per_atom": 121, "magnetic_order": "antiferromagnetic", "kind_of_order_is_decided_in_this_method": false}, "notes_on_the_results": {"notes": ["At Se, a coarser mesh of k-points may change the gradient by up to a quarter, or by 0.04 × 10²¹ V/m² where it is small.", "The remaining notes are on the crystal's structure and ground state.", "The magnetic order is undecided, since the lowest states are too close to rank with confidence. Only some starts reach its moments, and DFT often gives such a metal moments that the real one lacks, so this one's may not be real."]}, "run_times": {"this_property": ["r²SCAN single point with electric field gradients, 2 runs (18 atoms, spin-polarised): 45 s (224 k-points) and 78 s (450 k-points) on 16 vCPUs (AMD EPYC)."]}}